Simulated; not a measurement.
{"material": "amorphous SiO₂/largely crystalline HfO₂ with an oxide layer of 50% Be and 50% Cs", "family": "dipole layers between amorphous silica and largely crystalline hafnia", "design": {"dopant": "Cs", "codopant": "Be", "share": 50}, "added_cations_1e14_per_cm2": {"Be": 3.63, "Cs": 3.63}, "method": "Learned potentials made this structure. NEP89 quenched the two films, and PET-MAD relaxed them, and then, with every mass set to 25 u, melted the middle of the stack at 5000 K, held it at 3200 K for 4.5 ps, cooled it to 1400 K in 9 ps and then to 100 K, and relaxed it. r²SCAN at 500 eV (PAW, Γ point, dipole correction) then relaxed it for up to 12 steps, towards 0.12 eV/Å. Atoms tagged 0 stayed where the potentials put them, and those tagged 2 moved as one body. The undoped stacks' and crystalline oxides' values were calculated beforehand in the DFT code, with the same PAW files. A threshold shift is the vacuum step of a blank, which is the same stack with a layer of HfO₂, less this stack's.", "check_against_measurements": "This method missed its check: for six elements, differences between mean shifts were 0.32 V off, where 0.25 was allowed and predicting no change gives 0.44. That supports a large change's direction, and not its size. The other quantities are unchecked. No measured shift was compared for Be. No measured shift was compared for Cs.", "limits": "There is no silicon channel, gate metal or fixed charge, and the layer was put at the interface by hand. The potentials have no explicit long-range electrostatics. PET-MAD's energies favour large dipoles more than r²SCAN's do, so it probably exaggerates differences between layers. The slab's free faces can set its gap. The melt's height is fixed by an assumed volume for each oxide, which the added thickness mostly repeats.", "note": "This is one small glass. Its step scatters from glass to glass by 0.6 to 1.2 V, depending on the layer, so only the mean of many is a prediction. A state's shares are as the DFT code divides it among the atoms, and another division would give other shares.", "zero_of_the_shifts": "The blank only adds HfO₂ to HfO₂, which should shift nothing, yet its vacuum step lies 0.26 ± 0.05 V from that of the stack with no layer, for an unknown cause. So the zero of these shifts is unsure by about that much, and those from the blank were mostly more negative than the measured ones.", "threshold_shift_of_all_cells_V": {"mean": -1.373, "standard_error": 0.101, "cells": 124, "mean_from_the_stack_with_no_layer": -1.105}, "r2SCAN": {"vacuum_step_hafnia_less_silica_eV": 0.031, "slab_gap_eV": 3.342, "highest_filled_state_shares": {"O": 0.9, "Si": 0.0, "Hf": 0.02, "Cs": 0.02, "Be": 0.05}, "lowest_empty_state_shares": {"O": 0.7, "Si": 0.23, "Hf": 0.01, "Cs": 0.06, "Be": 0.0}, "threshold_shift_V": -1.085, "largest_force_left_eV_per_angstrom": 0.126, "dopants": {"Be": {"effective_coordination_number": 3.25, "oxygen_bond_angstrom": 1.598, "share_of_its_oxygens_on_Si": 0.0, "share_of_its_oxygens_on_Hf": 0.92}, "Cs": {"effective_coordination_number": 6.11, "oxygen_bond_angstrom": 3.177, "share_of_its_oxygens_on_Si": 0.4, "share_of_its_oxygens_on_Hf": 0.6}}, "Si_O_Si_bridges": 48, "oxygens_on_one_Si": 1, "O_O_bonds": 0}, "structure_from_the_learned_potentials": {"cell_angstrom": [10.5, 10.5, 29.0], "elements": "O Si O O O Si Si Si Si O O Si O O Si O O Si O O O Si O O O O O Si Si Si O O O O O Si O Si O Si O O O Si Si O O O Si Si O O Si O Si O O O O O O Si O O Si O O O O O O Si Hf O O Hf O Hf O Hf O O Hf O Hf O O O O O Hf Hf Hf O O Hf O O O Hf O Hf O Hf O O O O Hf Hf Hf Hf O Hf O O O Hf O O O O O Hf O Hf O O O O Hf O O O O Hf O O O O O Hf O O O Cs Be O Cs Be O O Cs O Be Cs Be O", "tags": "00010110100001111010110111100011010001011100000110011110100001100101011122221121112222111111222122112222111122111222211221212211111221112122221111111111111111", "positions_angstrom": [[9.705, 2.914, 5.238], [5.353, 4.503, 6.649], [2.316, 9.972, 5.763], [6.134, 3.74, 10.558], [0.91, 6.389, 7.579], [9.226, 6.193, 11.742], [5.157, 10.488, 11.63], [0.956, 6.766, 5.98], [1.619, 7.026, 11.595], [6.154, 0.969, 7.845], [7.594, 1.298, 5.677], [10.492, 2.656, 8.389], [0.578, 3.699, 7.293], [7.58, 8.517, 10.582], [4.943, 2.67, 10.789], [1.529, 7.231, 9.997], [2.132, 10.036, 10.133], [9.18, 1.547, 6.015], [5.229, 10.082, 10.058], [6.654, 5.392, 6.27], [1.119, 3.598, 11.641], [2.227, 9.885, 11.739], [1.204, 1.643, 8.767], [0.924, 0.137, 12.372], [8.109, 7.036, 12.53], [5.602, 1.554, 11.753], [9.175, 4.563, 12.007], [7.882, 5.614, 7.275], [3.874, 9.891, 6.3], [2.011, 6.292, 8.765], [0.186, 6.702, 12.257], [6.398, 6.277, 9.927], [5.508, 2.968, 6.132], [2.595, 5.763, 11.907], [10.183, 0.298, 5.666], [0.75, 9.684, 6.229], [4.953, 0.424, 5.597], [7.727, 7.236, 9.616], [9.308, 1.839, 7.614], [2.413, 4.379, 11.055], [10.104, 0.097, 10.092], [3.698, 3.485, 11.432], [0.666, 5.363, 5.157], [6.073, 1.426, 6.279], [3.725, 6.947, 6.462], [9.153, 5.271, 6.431], [5.13, 4.514, 8.27], [2.234, 4.82, 9.494], [10.038, 3.358, 11.323], [10.303, 4.247, 5.972], [4.221, 5.457, 6.005], [9.887, 3.324, 9.727], [0.952, 0.09, 9.169], [8.853, 9.898, 12.297], [6.321, 4.77, 9.337], [3.804, 10.355, 7.864], [9.59, 1.942, 11.992], [2.442, 7.147, 5.526], [4.506, 8.368, 6.225], [0.769, 9.697, 7.862], [0.193, 8.203, 5.763], [7.676, 8.717, 12.412], [6.056, 9.432, 12.438], [7.91, 7.113, 7.926], [4.909, 0.551, 8.814], [2.212, 8.353, 12.259], [7.689, 4.542, 8.497], [4.37, 1.948, 9.465], [3.37, 6.848, 8.058], [3.632, 10.489, 12.214], [9.07, 6.433, 10.153], [9.938, 0.363, 11.678], [0.958, 6.543, 23.405], [0.949, 2.541, 21.837], [0.957, 5.066, 22.021], [4.456, 1.289, 23.417], [8.037, 8.766, 18.379], [2.577, 10.388, 18.315], [2.707, 5.393, 23.837], [9.704, 10.37, 18.718], [4.164, 4.364, 18.417], [1.782, 4.205, 17.778], [6.205, 3.952, 22.311], [6.207, 0.141, 23.843], [0.954, 1.286, 23.417], [7.953, 10.32, 22.023], [6.136, 3.538, 20.148], [2.639, 6.508, 19.368], [2.434, 1.353, 19.774], [9.839, 6.618, 19.418], [8.03, 3.149, 19.2], [4.291, 2.762, 19.748], [7.956, 6.542, 23.407], [4.452, 7.79, 21.829], [0.956, 10.321, 22.015], [5.89, 9.531, 14.858], [2.704, 2.583, 23.791], [7.951, 2.543, 21.831], [0.96, 9.007, 18.163], [4.942, 1.747, 16.425], [6.208, 7.832, 23.785], [7.955, 1.291, 23.415], [4.456, 10.317, 22.028], [2.706, 3.951, 22.315], [7.88, 0.944, 18.918], [3.368, 5.95, 16.322], [0.722, 0.984, 17.683], [5.335, 0.97, 14.61], [6.205, 9.204, 22.313], [9.705, 9.207, 22.301], [6.353, 10.12, 18.58], [5.99, 5.037, 17.747], [9.739, 3.723, 20.132], [4.456, 6.537, 23.412], [2.699, 7.835, 23.782], [9.698, 2.587, 23.793], [7.951, 7.792, 21.822], [0.949, 7.68, 19.716], [6.102, 8.97, 20.246], [9.707, 5.398, 23.835], [4.455, 5.066, 22.022], [5.966, 6.12, 16.176], [9.706, 7.838, 23.772], [4.313, 7.76, 19.704], [4.452, 2.539, 21.832], [2.704, 9.203, 22.307], [2.638, 9.051, 20.223], [2.619, 3.892, 20.249], [9.392, 2.954, 17.689], [4.346, 9.104, 18.264], [7.942, 7.166, 19.584], [9.707, 0.143, 23.833], [6.206, 5.391, 23.835], [9.885, 9.103, 20.254], [10.334, 1.2, 20.006], [0.551, 2.873, 18.682], [2.701, 0.141, 23.836], [6.387, 10.336, 16.619], [7.955, 5.07, 22.02], [0.958, 7.792, 21.818], [6.202, 2.584, 23.786], [9.704, 3.954, 22.316], [7.798, 5.179, 18.678], [5.874, 6.616, 19.182], [3.874, 3.31, 15.997], [0.876, 7.081, 15.765], [2.7, 4.914, 19.003], [4.945, 1.219, 18.634], [8.274, 2.408, 15.091], [4.555, 6.807, 15.942], [6.494, 3.098, 17.312], [3.301, 0.597, 16.65], [1.663, 1.983, 14.807], [7.578, 8.809, 14.093], [3.2, 4.493, 16.82], [5.42, 5.628, 13.329], [1.151, 1.269, 20.765], [4.603, 8.124, 15.089]]}, "structure_after_r2SCAN": {"cell_angstrom": [10.5, 10.5, 29.0], "elements": "O Si O O O Si Si Si Si O O Si O O Si O O Si O O O Si O O O O O Si Si Si O O O O O Si O Si O Si O O O Si Si O O O Si Si O O Si O Si O O O O O O Si O O Si O O O O O O Si Hf O O Hf O Hf O Hf O O Hf O Hf O O O O O Hf Hf Hf O O Hf O O O Hf O Hf O Hf O O O O Hf Hf Hf Hf O Hf O O O Hf O O O O O Hf O Hf O O O O Hf O O O O Hf O O O O O Hf O O O Cs Be O Cs Be O O Cs O Be Cs Be O", "tags": "00010110100001111010110111100011010001011100000110011110100001100101011122221121112222111111222122112222111122111222211221212211111221112122221111111111111111", "positions_angstrom": [[9.705, 2.914, 5.238], [5.353, 4.503, 6.649], [2.316, 9.972, 5.763], [6.14, 3.719, 10.544], [0.91, 6.389, 7.579], [9.238, 6.16, 11.716], [5.217, 10.454, 11.643], [0.956, 6.766, 5.98], [1.636, 7.013, 11.597], [6.154, 0.969, 7.845], [7.594, 1.298, 5.677], [10.492, 2.656, 8.389], [0.578, 3.699, 7.293], [7.632, 8.516, 10.554], [4.952, 2.65, 10.789], [1.545, 7.233, 9.993], [2.184, 10.05, 10.114], [9.18, 1.547, 6.015], [5.257, 10.084, 10.054], [6.654, 5.392, 6.27], [1.133, 3.582, 11.613], [2.269, 9.875, 11.723], [1.204, 1.643, 8.767], [0.978, 0.152, 12.349], [8.091, 6.985, 12.464], [5.611, 1.537, 11.754], [9.182, 4.537, 11.992], [7.882, 5.614, 7.275], [3.874, 9.891, 6.3], [2.011, 6.292, 8.765], [0.193, 6.675, 12.22], [6.407, 6.277, 9.913], [5.508, 2.968, 6.132], [2.62, 5.753, 11.895], [10.183, 0.298, 5.666], [0.75, 9.684, 6.229], [4.953, 0.424, 5.597], [7.75, 7.221, 9.614], [9.308, 1.839, 7.614], [2.428, 4.375, 11.048], [10.137, 0.072, 10.078], [3.702, 3.461, 11.42], [0.666, 5.363, 5.157], [6.073, 1.426, 6.279], [3.725, 6.947, 6.462], [9.153, 5.271, 6.431], [5.13, 4.514, 8.27], [2.243, 4.816, 9.48], [10.049, 3.341, 11.318], [10.303, 4.247, 5.972], [4.221, 5.457, 6.005], [9.886, 3.326, 9.716], [0.982, 0.087, 9.171], [8.917, 9.865, 12.268], [6.322, 4.769, 9.344], [3.804, 10.355, 7.864], [9.607, 1.918, 11.964], [2.442, 7.147, 5.526], [4.506, 8.368, 6.225], [0.769, 9.697, 7.862], [0.193, 8.203, 5.763], [7.735, 8.677, 12.378], [6.135, 9.405, 12.431], [7.91, 7.113, 7.926], [4.909, 0.551, 8.814], [2.219, 8.35, 12.241], [7.689, 4.542, 8.497], [4.37, 1.941, 9.46], [3.37, 6.848, 8.058], [3.685, 10.444, 12.226], [9.087, 6.394, 10.122], [9.983, 0.349, 11.664], [1.608, 6.246, 23.482], [1.6, 2.244, 21.914], [1.608, 4.769, 22.098], [5.106, 0.992, 23.494], [8.67, 8.525, 18.396], [3.169, 10.098, 18.396], [3.358, 5.096, 23.914], [10.333, 10.066, 18.805], [4.806, 4.124, 18.496], [2.401, 3.94, 17.897], [6.856, 3.655, 22.388], [6.858, -0.156, 23.921], [1.604, 0.989, 23.494], [8.604, 10.023, 22.1], [6.809, 3.297, 20.189], [3.313, 6.238, 19.463], [3.049, 1.078, 19.824], [10.513, 6.339, 19.407], [8.694, 2.97, 19.153], [4.963, 2.524, 19.84], [8.606, 6.245, 23.485], [5.103, 7.493, 21.907], [1.606, 10.024, 22.093], [6.102, 9.39, 14.933], [3.355, 2.286, 23.868], [8.601, 2.245, 21.908], [1.575, 8.71, 18.263], [5.51, 1.644, 16.516], [6.859, 7.535, 23.862], [8.605, 0.994, 23.492], [5.107, 10.02, 22.105], [3.356, 3.654, 22.392], [8.558, 0.715, 18.815], [3.645, 5.721, 16.288], [1.29, 0.68, 17.741], [5.704, 0.865, 14.683], [6.856, 8.907, 22.39], [10.355, 8.91, 22.378], [6.977, 9.901, 18.598], [6.582, 4.866, 17.854], [10.371, 3.411, 20.18], [5.107, 6.24, 23.489], [3.35, 7.538, 23.859], [10.348, 2.29, 23.87], [8.602, 7.495, 21.9], [1.611, 7.386, 19.805], [6.754, 8.765, 20.294], [10.357, 5.1, 23.912], [5.105, 4.769, 22.099], [6.257, 6.037, 16.389], [10.356, 7.54, 23.849], [4.981, 7.525, 19.79], [5.103, 2.241, 21.909], [3.355, 8.906, 22.384], [3.277, 8.78, 20.294], [3.261, 3.609, 20.327], [10.109, 2.792, 17.7], [4.975, 8.873, 18.345], [8.634, 6.97, 19.668], [10.357, -0.154, 23.91], [6.856, 5.094, 23.913], [10.445, 8.739, 20.328], [10.98, 0.867, 20.099], [1.21, 2.564, 18.788], [3.352, -0.157, 23.913], [6.877, 10.1, 16.628], [8.606, 4.772, 22.097], [1.608, 7.494, 21.896], [6.853, 2.286, 23.863], [10.354, 3.657, 22.393], [8.471, 4.986, 18.664], [6.557, 6.367, 19.351], [4.388, 3.146, 16.027], [0.713, 6.03, 16.395], [3.354, 4.641, 19.102], [5.66, 1.035, 18.706], [9.034, 1.328, 15.417], [4.809, 6.657, 16.044], [7.12, 2.946, 17.271], [3.916, 0.442, 16.81], [2.342, 1.634, 14.813], [7.731, 8.744, 14.057], [3.661, 4.297, 16.826], [5.65, 5.01, 13.719], [1.793, 0.961, 20.857], [4.85, 7.96, 15.19]]}, "run_times": ["melt and quench of 2 cells with the learned potential PET-MAD, 64 runs (158 atoms): 2,095 to 4,221 s each on 4 vCPUs (AMD EPYC, Intel Xeon).", "r²SCAN relaxation, 125 runs (158 atoms): 93 to 1,151 s each on 16 vCPUs (AMD EPYC, Intel Xeon).", "HSE06 single point, 4 runs (158 atoms): 336 to 896 s each on 16 vCPUs (AMD EPYC, Intel Xeon)."]}